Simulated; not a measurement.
{"formula": "K6Hg3F14", "space_group": "P3", "property": "relaxed structure and formation energy", "method": {"name": "r²SCAN", "program": "dft", "known_error": "On oxides and halides in our tests, it missed measured formation enthalpies by 0.07 eV per atom and volumes by 1% on average. Its competing phases and elements may have used any of our builds. Put on one zero, their energies agreed within 0.13 meV per atom in nine of ten, but about one magnetic run in fifty ended in another state."}, "notes": ["A learned potential took the relaxation's first steps, and DFT finished it. No distortion of lower symmetry was looked for, except any that an order of spins or orbitals brings, so the crystal may be unstable against one.", "The values with spin–orbit coupling rest on a further run, with no atom moved and the spins started along c. All the others leave it out.", "The hull is built from a list of measured and predicted phases of these elements, in the same method. Most of those were relaxed by a learned potential and then loosely by DFT, which in a few left the potential's cell as it was.", "A label such as K1 counts that element's sites, in the structure's order.", "The formation energy is relative to bcc K, solid Hg and F₂ molecules.", "Our list of phases has no other structure of this formula, so none was compared.", "r²SCAN can choose the wrong magnetic order, or give one to a crystal that really has none."], "caution": "Some of these results are doubtful; see the notes after them.", "structure": {"cell": {"a": 9.155, "c": 6.141}, "sites": [["K", "3d", 0.0424, 0.4636, 0], ["K", "3d", 0.2672, 0.2194, 0.4714], ["Hg", "1a", 0, 0, 0.004], ["Hg", "1b", "1/3", "2/3", 0.5429], ["Hg", "1c", "2/3", "1/3", 0.64], ["F", "1a", 0, 0, 0.6641], ["F", "1b", "1/3", "2/3", 0.1996], ["F", "3d", 0.043, 0.2165, 0.21], ["F", "3d", 0.1804, 0.7412, 0.7423], ["F", "3d", 0.4556, 0.255, 0.8384], ["F", "3d", 0.5267, 0.1211, 0.4455]], "relaxed_in": "r²SCAN", "before_relaxation": {"source": "a calculated one from the Alexandria database", "space_group": "P3", "cell": {"a": 9.382, "c": 6.253}, "sites": [["K", "3d", 0.0381, 0.4608, 0], ["K", "3d", 0.2638, 0.2191, 0.4716], ["Hg", "1a", 0, 0, 0.0069], ["Hg", "1b", "1/3", "2/3", 0.5433], ["Hg", "1c", "2/3", "1/3", 0.6219], ["F", "1a", 0, 0, 0.6663], ["F", "1b", "1/3", "2/3", 0.2012], ["F", "3d", 0.0417, 0.2161, 0.2076], ["F", "3d", 0.1831, 0.7416, 0.7403], ["F", "3d", 0.4547, 0.2505, 0.8237], ["F", "3d", 0.5328, 0.1187, 0.4254]]}}, "values": {"formation_energy_eV_per_atom": -2.19, "energy_above_hull_meV_per_atom": 67, "cohesive_energy_eV_per_atom": 3.01, "band_gap_eV": 0.59, "gap_is_direct": true, "least_direct_gap_eV": 0.59, "density_g_per_cm3": 4.11, "volume_Å3_per_atom": 19.38, "magnetic_order": "ferromagnetic", "kind_of_order_is_decided_in_this_method": false, "net_moment_μB_per_formula_unit": 2.0, "formation_energy_with_spin_orbit_eV_per_atom": -2.193, "band_gap_with_spin_orbit_eV": 0.53, "dimensions_of_bonding": 3, "is_polar": true, "nearest_neighbours_Å": {"Hg–F": 2.08, "K–F": 2.55}, "neighbours": {"K1": "7 F at 2.61 to 3.04 Å", "K2": "7 F at 2.55 to 2.94 Å", "Hg1 and Hg2": "4 F at 2.09 to 2.21 Å [HgF₄, with angles of 91, 92, 124 and 125°]", "Hg3": "6 F (3 at 2.08 and 3 at 2.09 Å) [HgF₆ octahedron]", "F1, F2, F3, F4 and F5": "1 Hg at 2.08 to 2.21 Å and 3 K at 2.55 to 2.85 Å", "F6": "1 Hg at 2.09 Å and 3 K (1 at 2.73, 1 at 2.94 and 1 at 3.04 Å)"}, "shortest_distances_of_other_pairs_Å": {"K–Hg": 3.42, "K–K": 3.91}, "lowest_mixture_of_other_formulas": [{"formula": "K2HgF5", "space_group": "C2/c", "share_of_atoms": 0.696, "formation_energy_eV_per_atom": -2.191, "structure_is_by_analogy": true}, {"formula": "K2HgF4", "space_group": "Pbam", "share_of_atoms": 0.304, "formation_energy_eV_per_atom": -2.409, "structure_is_by_analogy": true}], "energy_above_that_mixture_meV_per_atom": 67}, "notes_on_the_results": {"notes": ["The lowest orders that were compared lie within 1 meV per magnetic atom of each other, so in this method the crystal would order only below about 10 K, if at all, unless other pairs of spins couple more strongly.", "The magnetic order is undecided, since the lowest states are too close to rank with confidence.", "The band gap is direct, at a point near k = (0, 0, 0.29). Both edges of the gap belong to the minority spin. The conduction bands are as low at a point near k = (0.33, 0.33, 0.49), to within 0.01 eV. Here k is in the reciprocal axes of the conventional cell.", "At its size, the gap in r²SCAN is typically 20 to 40% too narrow, by our tests, and can be under half the real one."]}, "run_times": {"relaxation_and_ground_state": ["The learned potential PET-MAD, first guess at the structure, which DFT may not use (23 atoms): 13 s on 4 vCPUs (AMD EPYC).", "r²SCAN single point, 8 runs (spin-polarised): from 9 s (46 atoms, 18 k-points, light settings) to 46 s (46 atoms, 32 k-points, light settings) on 16 vCPUs, summing to 3.0 min.", "r²SCAN single point (23 atoms, 36 k-points, light settings): 10 s on 4 vCPUs (AMD EPYC).", "r²SCAN relaxation (23 atoms, 48 k-points, spin-polarised, 6 steps): 33 s on 16 vCPUs (Intel Xeon).", "r²SCAN single point with band energies, 3 runs (23 atoms, spin-polarised): from 23 s (36 k-points, bands at 18 k-points) to 71 s (96 k-points, bands at 65 k-points) on 16 vCPUs (Intel Xeon), summing to 2.1 min.", "r²SCAN+SOC single point with band energies (23 atoms, 36 k-points, bands at 18 k-points): 34 s on 16 vCPUs (AMD EPYC).", "Together these used 1.7 vCPU-hours."]}}